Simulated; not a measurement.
{"formula": "Ce3Pa2PuP6", "space_group": "C2/m", "property": "magnetic ground state among collinear orders", "method": {"name": "r²SCAN", "program": "dft", "known_error": "On compounds of Ce, Yb and the actinides in our tests, it told rightly whether a magnet has a net moment or is an antiferromagnet in 29 of 41, and gave moments to 30 of 43 that have no magnetic order."}, "notes": ["The moments are spins alone, and a site's is that within a sphere whose radius is about 0.4 of its atom's shortest bond.", "A label such as Ce1 counts that element's sites, in the structure's order.", "Few compounds of Pa have been made, so a missing competing phase is likelier than usual.", "r²SCAN leaves the 4f electron of trivalent Ce at the Fermi level, which can make an insulator a metal. A partly filled 4f shell has several states in r²SCAN, and a calculation can end in one that is up to 0.1 eV per atom above the lowest.", "A partly filled 5f shell has several states in r²SCAN, and a calculation can end in one that is up to 0.1 eV per atom above the lowest, with another gap and another ranking of the magnetic orders. In our tests, r²SCAN's volumes for metals with moments on plutonium ran from 6% too small to 10% too large.", "The moments on plutonium are the spins alone, without the orbital moment, which opposes the spin and is usually as large or larger. The real moments on plutonium, and their order, may be quite different, and in many such metals they vanish. With five 5f electrons plutonium's real moment is about 1 μB at most, and with six it is zero, so a larger spin here doesn't mean a larger real moment.", "r²SCAN can give a metal moments that are too large, or that the real one lacks, and can choose the wrong order.", "The moment on Ce is the spin alone, without the orbital moment, which opposes the spin and is usually larger."], "caution": "Some of these results are doubtful; see the notes after them.", "structure": {"cell": {"a": 7.072, "b": 12.228, "c": 7.096, "beta": 109.38}, "sites": [["Ce", "2a", 0, 0, 0], ["Ce", "4g", 0, 0.3352, 0], ["Pa", "4h", 0, 0.167, 0.5], ["Pu", "2d", 0, 0.5, 0.5], ["P", "4i", 0.2391, 0, 0.7351], ["P", "8j", 0.2491, 0.3299, 0.736]], "relaxed_in": "r²SCAN", "starting_structure": "a calculated one from the Alexandria database"}, "values": {"magnetic_order": "antiferromagnetic", "kind_of_order_is_decided_in_this_method": true, "net_moment_μB_per_formula_unit": 0.0, "site_moments_μB": {"Ce1": [0.9, -0.9], "Ce2": [0.87, -0.87], "Pa": [0.12, -0.12], "Pu": [4.77, -4.77], "P2": [0.03, -0.03]}, "list_of_orders": [{"order": "the ground state's order (spins opposed in 2/3 of the Pu–Pu pairs at 7.07 Å, all at 7.10 Å, half of the Ce1–Ce2 pairs at 4.07 Å, none at 4.10 Å and none of the Ce1–Pu pairs at 4.09 Å)", "energy_meV_per_magnetic_atom": -26}, {"order": "spins opposed in 2/3 of the Pu–Pu pairs at 7.07 Å, all at 7.10 Å, half of the Ce1–Ce2 pairs at 4.07 Å, all at 4.10 Å and all of the Ce1–Pu pairs at 4.09 Å", "energy_meV_per_magnetic_atom": -24}, {"order": "spins opposed in 2/3 of the Pu–Pu pairs at 7.07 Å, all at 7.10 Å, half of the Ce1–Ce2 pairs at 4.07 Å, none at 4.10 Å and all of the Ce1–Pu pairs at 4.09 Å", "energy_meV_per_magnetic_atom": -23}, {"order": "Ce opposed to Pu (spins opposed in none of the Pu–Pu pairs at 7.07 Å, none at 7.10 Å, none of the Ce1–Ce2 pairs at 4.07 Å, none at 4.10 Å and all of the Ce1–Pu pairs at 4.09 Å)", "energy_meV_per_magnetic_atom": -2.6}, {"order": "parallel spins", "energy_meV_per_magnetic_atom": 0}]}, "ground_state": {"method": "r²SCAN", "program": "dft", "energy_above_hull_meV_per_atom": 13}, "notes_on_the_results": {"notes": ["By their coarse meshes of k-points, the list's energies can be several meV off.", "Pu spins are opposed in 2/3 of the Pu–Pu pairs at 7.07 Å and in all at 7.10 Å. Ce spins are opposed in all of the Ce2–Ce2 pairs at 4.03 Å and in half of the Ce1–Ce2 pairs at 4.07 Å. The spins form (1 1 −1) layers 1.8 Å apart, three up and three down.", "This is the lowest state found from 18 collinear starts. The list's distances and energies, per Ce or Pu atom, are from rougher runs with fewer k-points, on the structure relaxed from parallel spins. With the full k-points, and relaxed only where that promised a gain, this state lies 5.4 meV per Ce or Pu atom below the state that parallel spins led to. Relaxing this order promised next to no gain, so its structure is the one to which the parallel start relaxed. The list leaves out further states, from −22 up.", "Spin–orbit coupling, which is left out, splits the 5f bands of protactinium and plutonium, and DFT can miss strong correlation in them, so the real states at the Fermi level may be quite different.", "Its bands and formation energy have no values with spin–orbit coupling, since the run with it ended with other moments than the run without, which may or may not be the coupling's doing.", "The sizes of their spin moments in μB with the coupling, and in brackets without it, are: Ce 0.84 (0.88), Pu 4.52 (4.77)."]}}